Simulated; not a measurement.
{"formula": "ZnSiO3", "space_group": "C2/c", "property": "point defect", "of": {"defect": "interstitial O"}, "method": {"name": "HSE06 supercell at one k-point, with the atoms held where r²SCAN left them after a search in PBEsol, and corrected for its size", "program": "VASP 6.6.1, with our DFT code for the band gap and the permittivities, and pydefect 0.10.1 for the correction", "known_error": "This sort of defect wasn't checked systematically, but donors' levels deeper than 0.1 eV were 0.3 eV from measured ones on average, and anion vacancies' 0.5 eV; it binds localised holes less deeply than our study in r²SCAN, by up to 2 eV in the widest gaps."}, "notes": ["Charges from +2 to −2 were calculated, in a supercell of 80 atoms whose images lie 9.8 Å apart. There, at one mean-value k-point, away from Γ, VASP relaxed 16 defect structures with PBEsol, and then, with r²SCAN, the best at each charge that the defect held. A relaxation stops, often at its first step in the second functional, once it is predicted to gain under 4 meV more in the first or 8 meV in the second, and that gain is counted. One that runs out of steps may have up to 50 meV left. The size correction (after Kumagai and Oba) uses a static permittivity of 6.1 to 9.9 by axis.", "Each charge's spin was chosen in PBEsol, at a k-point that splits degenerate levels, so a higher one may be the true one. Only its likeliest places were calculated, so a lower one may have been missed. Only the nearest neighbours are listed, so longer bonds may be left out.", "The remaining notes are on the crystal's structure and ground state.", "The measured crystal that matches it was made under high pressure, and may be only metastable at normal pressure.", "The gap in r²SCAN is typically 20 to 30% too narrow, by our tests."], "caution": "Some of these results are doubtful; see the notes after them.", "structure": {"cell": {"a": 9.8, "b": 9.204, "c": 5.294, "beta": 111.72}, "sites": [["Zn", "4e", 0, 0.109, 0.25], ["Zn", "4e", 0, 0.766, 0.25], ["Si", "8f", 0.1976, 0.4154, 0.2334], ["O", "8f", 0.1207, 0.2606, 0.1253], ["O", "8f", 0.1231, 0.0865, 0.644], ["O", "8f", 0.1448, 0.4735, 0.4737]], "relaxed_in": "r²SCAN", "starting_structure": "a measured one from the Crystallography Open Database"}, "values": {"host_band_gap_eV": 5.54, "stable_charges": [1, 0, -2], "transition_levels": [{"charges": "+1/0", "above_valence_band_eV": 1.17, "below_conduction_band_eV": 4.38}, {"charges": "0/-2", "above_valence_band_eV": 2.78, "below_conduction_band_eV": 2.77}]}, "ground_state": {"method": "r²SCAN", "program": "our DFT code", "energy_above_hull_meV_per_atom": 28, "magnetic_order": "none"}, "notes_on_the_results": {"notes": ["VASP then ran HSE06 on four of the defect's structures and on the perfect cell, with the atoms held. Those are the states that were stable in r²SCAN or might become so, and the hybrid hasn't tested any other charge. The valence-band top is the perfect cell's highest level, moved by r²SCAN's step from its k-point to the true top, and the gap of 5.5 eV is HSE06's by our DFT code.", "As the Fermi level rises through the gap, the defect's charge goes from +1 to 0, then −2. (+1/0) lies 1.17 eV above the valence-band top and 4.38 eV below the conduction-band bottom. (0/−2) lies 2.78 eV above the valence-band top and 2.77 eV below the conduction-band bottom. It takes more than one electron at once (negative U), and there the charge −1 lies 0.26 eV higher.", "Counting from the valence-band top, the study from r²SCAN's energies, in the same gap, has (+1/0) at 1.20 eV; (0/−1) unsettled at 2.45 eV; (−1/−2) at 3.00 eV. That study's energy at a charge of −1 isn't plain r²SCAN's, whose self-interaction tends to spread a carrier. The trapped hole's energy is taken from its orbital, as calculated in the same structure without that carrier.", "At a charge of −2, it has 2 Si at 1.69 to 1.81 Å and 1 Zn at 2.00 Å, and one O atom has moved 0.9 Å away from it. At a charge of 0, it has 1 O at 1.52 Å and 1 Si at 1.68 Å. At a charge of +1, with one unpaired electron and 66% of the atoms' spin on one O, it has 1 O at 1.38 Å.", "At a charge of +1, HSE06 leaves a force of 1.3 eV/Å, net of any in the perfect cell, on an atom, so that state might gain up to some tenths of an eV by relaxing. With self-interaction taken out, the study in r²SCAN traps a hole 3.00 eV from the valence-band top, at a charge of −1. Methods can differ by half an eV or more on such a carrier, even on one structure.", "HSE06 often makes so wide a gap too narrow, by a few tenths of an eV or, in the widest, by over 2 eV, so levels may lie further from one edge or both than is given, and one just inside the true gap may be missed."]}, "run_times": {"this_property": ["Our DFT code, r²SCAN single point (20 atoms, 45 k-points): 14 s on 4 vCPUs (Intel Xeon Platinum 8259CL).", "Our DFT code, HSE06 single point with band energies (20 atoms, 24 k-points, bands at 1 k-point): 40 s on 16 vCPUs (AMD EPYC).", "Our DFT code, r²SCAN single point with band energies (20 atoms, 90 k-points, bands at 4 k-points): 15 s on 4 vCPUs (AMD EPYC).", "Our DFT code, r²SCAN DFPT Γ-point phonons, permittivity and Born charges with their ground state (20 atoms, 45 k-points, further k-points of its own for the field's response): 4 s on one H100 GPU.", "pydefect, finite-size charge corrections, 27 runs: 2 to 3 s each on 4 vCPUs (AMD EPYC), summing to 67 s.", "Its runs, timed or not, include those on the perfect crystal, and the semilocal search for the defect's structures."]}}